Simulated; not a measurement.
{"formula": "Zn(OH)2", "space_group": "P2_12_12_1", "property": "a calculation that gave no result", "of": {"calculation": "Bader's analysis"}, "method": {"name": "Bader's analysis, for the crystal as relaxed in r²SCAN", "program": "dft"}, "notes": ["The remaining notes are on the crystal's structure and ground state.", "The gap in r²SCAN is typically 20 to 30% too narrow, by our tests."], "structure": {"cell": {"a": 4.921, "b": 5.236, "c": 8.063}, "sites": [["Zn", "4a", 0.0617, 0.1561, 0.1268], ["O", "4a", 0.1349, 0.6107, 0.5821], ["O", "4a", 0.1872, 0.836, 0.2201], ["H", "4a", 0.143, 0.1376, 0.7827], ["H", "4a", 0.1953, 0.4366, 0.6086]], "relaxed_in": "r²SCAN", "starting_structure": "a calculated one from the Materials Project"}, "ground_state": {"method": "r²SCAN", "program": "dft", "energy_above_hull_meV_per_atom": 1, "magnetic_order": "none"}, "notes_on_the_results": {"notes": ["The DFT code has no result, since this run didn't finish."]}, "run_times": {"this_calculation": ["r²SCAN single point with Bader charges, stopped by an error, 3 runs (20 atoms, 192 k-points): 2.3 to 3.0 min each on 16 vCPUs (AMD EPYC), summing to 7.9 min."]}}